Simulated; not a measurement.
{"formula": "Mg2Rh5ZnB2", "space_group": "P4/mbm", "property": "electric field gradients and quadrupole couplings", "method": {"name": "r²SCAN", "program": "dft", "known_error": "In our tests on 74 crystals, 83 quadrupole couplings of various elements lay typically 10% from the measured ones, and within 25% four times in five, though small ones can be far off."}, "notes": ["The gradients are for atoms at rest. Vzz is the tensor's principal value of largest size. A coupling is the size of eQVzz/h, for the isotope's tabulated quadrupole moment Q (Stone, IAEA, INDC(NDS)-0833, 2021). A site's number counts its element's sites in the structure's order."], "caution": "Some of these results are doubtful; see the notes after them.", "values": {"sites": {"Mg": {"Vzz_1e21_V_per_m2": -0.48, "asymmetry": 0.1, "isotope": "25Mg", "quadrupole_coupling_size_MHz": 2.29, "highest_NQR_line_MHz": 0.687}, "Rh1": {"Vzz_1e21_V_per_m2": -5.37, "asymmetry": 0.39}, "Rh2": {"Vzz_1e21_V_per_m2": -1.07, "asymmetry": 0.47}, "Zn": {"Vzz_1e21_V_per_m2": 0.11, "asymmetry": 0.0, "isotope": "67Zn", "quadrupole_coupling_size_MHz": 0.336, "highest_NQR_line_MHz": 0.101}, "B": {"Vzz_1e21_V_per_m2": 0.41, "asymmetry": 0.16, "Vzz_axis": "at right angles to c", "isotope": "11B", "quadrupole_coupling_size_MHz": 0.405, "highest_NQR_line_MHz": 0.204}}}, "structure": {"cell": {"a": 9.329, "c": 2.907}, "sites": [["Mg", "4g", 0.1761, 0.6761, 0], ["Rh", "2c", 0, 0.5, 0.5], ["Rh", "8j", 0.071, 0.2162, 0.5], ["Zn", "2a", 0, 0, 0], ["B", "4g", 0.3727, 0.8727, 0]], "relaxed_in": "r²SCAN", "starting_structure": "a calculated one from the Materials Cloud three-dimensional crystals database, as copied in the data set Massive Atomic Diversity"}, "ground_state": {"method": "r²SCAN", "program": "dft", "energy_above_hull_meV_per_atom": 0, "magnetic_order": "none"}, "notes_on_the_results": {"notes": ["By Löwdin's projections, B's p orbital along the axis of Vzz holds 0.88 electrons, and the two across it 0.87 each on average. These counts move charge from anions to cations, so they compare only between sites with like neighbours, and to about 0.03 electron. In our tests an imbalance of under 0.2 electron followed the gradient poorly.", "At Mg, Rh1, Rh2 and Zn, a coarser mesh of k-points may change the gradient by up to a quarter, or by 0.04 × 10²¹ V/m² where it is small."]}, "run_times": {"this_property": ["r²SCAN single point with electric field gradients, 2 runs (20 atoms): 12 s (352 k-points) and 17 s (750 k-points) on 16 vCPUs (AMD EPYC).", "r²SCAN single point (20 atoms, 352 k-points): 11 s on 16 vCPUs (AMD EPYC).", "Together these used 11 vCPU-minutes."]}}